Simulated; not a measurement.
{"formula": "KMgPO4", "space_group": "P2_1/c", "property": "elastic stiffness", "method": {"name": "r²SCAN, from the stresses under strains of about 1% with the atoms relaxed, at 0 K", "program": "dft", "known_error": "In our tests of r²SCAN on semiconductors and insulators without moments, the bulk modulus was typically 6% from the measured one (167 crystals), and the shear modulus 4%, mostly too high (57)."}, "notes": ["The constants are the independent ones, in Voigt's notation, with x along a and y in the plane of a and b.", "The first three moduli are a polycrystal's, as Hill's means of Reuss's and Voigt's bounds, and they give the sound speeds and the Debye temperature. The hydrostatic bulk modulus is a single crystal's, in the limit of zero pressure. The minimum conductivity is Cahill's estimate of what vibrations alone would carry in the same solid fully disordered, at high temperature, and isn't the crystal's.", "An elastically stable crystal can still have unstable vibrations.", "The remaining notes are on the crystal's structure and ground state.", "The gap in r²SCAN is typically 20 to 30% too narrow, by our tests."], "values": {"bulk_modulus_GPa": 50.9, "shear_modulus_GPa": 23.4, "young_modulus_GPa": 60.9, "poisson_ratio": 0.3, "elastically_stable": true, "elastic_constants_GPa": {"C11": 70.4, "C12": 28.4, "C13": 37.6, "C22": 80.2, "C23": 45.2, "C33": 96.1, "C44": 32.3, "C55": 20.6, "C66": 21.8, "C15": 1.3, "C25": 3.6, "C35": -1.2, "C46": -3.2}, "density_g_per_cm3": 2.55, "hydrostatic_bulk_modulus_GPa": 49.7, "bulk_modulus_bounds_GPa": [49.7, 52.1], "shear_modulus_bounds_GPa": [22.8, 24.0], "universal_anisotropy_index": 0.3, "bulk_over_shear_modulus": 2.18, "young_moduli_along_x_y_z_GPa": [53.7, 56.2, 62.4], "linear_compressibilities_along_x_y_z_per_TPa": [9.57, 7.37, 3.18], "longitudinal_sound_speed_km_per_s": 5.68, "transverse_sound_speed_km_per_s": 3.03, "mean_sound_speed_km_per_s": 3.39, "debye_temperature_K": 411, "minimum_lattice_thermal_conductivity_W_per_m_K": 1.1}, "structure": {"cell": {"a": 8.529, "b": 5.085, "c": 19.059, "beta": 91.8}, "sites": [["K", "4e", 0.0052, 0.2127, 0.0932], ["K", "4e", 0.4776, 0.7224, 0.3396], ["Mg", "4e", 0.1574, 0.225, 0.7672], ["Mg", "4e", 0.3177, 0.7248, 0.5288], ["P", "4e", 0.2041, 0.7039, 0.1873], ["P", "4e", 0.2968, 0.2463, 0.4353], ["O", "4e", 0.0484, 0.5925, 0.2173], ["O", "4e", 0.1971, 0.6618, 0.1074], ["O", "4e", 0.22, 0.174, 0.8647], ["O", "4e", 0.2187, 0.0999, 0.9948], ["O", "4e", 0.2251, 0.5025, 0.7032], ["O", "4e", 0.2786, 0.5517, 0.9472], ["O", "4e", 0.3294, 0.5348, 0.225], ["O", "4e", 0.4721, 0.1822, 0.9346]], "relaxed_in": "r²SCAN", "starting_structure": "a calculated one from the Materials Project"}, "ground_state": {"method": "r²SCAN", "program": "dft", "energy_above_hull_meV_per_atom": 0, "magnetic_order": "none"}, "run_times": {"this_property": ["r²SCAN relaxation in a fixed cell for the elastic constants, 9 runs (56 atoms, 24 k-points): from 16 s (2 steps) to 2.0 min (6 steps) on 16 vCPUs (Intel Xeon), summing to 10 min."]}}